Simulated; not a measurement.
{"formula": "Pm3FeO6", "space_group": "Cmc2_1", "property": "Mössbauer parameters", "of": {"nucleus": "57Fe"}, "method": {"name": "r²SCAN", "program": "our DFT code", "known_error": ""}, "notes": ["The parameters are for atoms at rest. Velocities are for the γ ray of 14.41 keV. They are calculated without the U, on the structure and in the magnetic order that r²SCAN+U gave. The splitting has the sign of eQVzz, for the excited level's tabulated quadrupole moment Q of +160 mb (Stone, IAEA, INDC(NDS)-0833, 2021).", "The isomer shift is against α-iron, at room temperature, from the density at the nucleus by a straight line that is fitted to the measured shifts of 37 sites. It puts iron(III) oxides about 0.1 mm/s too high, and high-spin iron(II) salts as much too low. A negative field opposes the moment. The field isn't given as a value for a crystal with a gap, or with O, S, F, Cl or Br, since in high-spin iron(III) salts the functional gives only about 55% of the measured one, and in high-spin iron(II) salts the orbital and dipolar parts, which are left out, can cancel most of it. Any hyperfine field from the 4f moments of Pm is left out.", "The gradients are those of the magnetic state, whose order, uneven filling of the orbitals or slight distortion can give a site a gradient or an asymmetry that the structure's symmetry forbids.", "The remaining notes are on the crystal's structure and ground state.", "Pm is calculated as trivalent, with its 4f electrons held in the core, so their moment and levels are left out. Its PAW file is pslibrary's, regenerated with an added f projector that was set by agreement with VASP.", "In our tests on oxides, the gap in r²SCAN with a U missed measured ones by 0.5 eV on average, and was about as often too wide as too narrow.", "r²SCAN+U can choose the wrong magnetic order, or give one to a crystal that really has none."], "values": {"sites": {"Fe": {"isomer_shift_mm_per_s": 0.27, "quadrupole_splitting_mm_per_s": -0.77, "Vzz_1e21_V_per_m2": -4.59, "asymmetry": 0.23, "Vzz_axis": "towards a neighbouring O", "contact_hyperfine_field_T": null, "spin_moment_in_atomic_sphere_μB": 3.63}}}, "structure": {"cell": {"a": 9.141, "b": 11.462, "c": 5.594}, "sites": [["Pm", "4a", 0, 0.1037, 0], ["Pm", "8b", 0.1926, 0.3941, 0.0446], ["Fe", "4a", 0, 0.3081, 0.5761], ["O", "4a", 0, 0.2839, 0.2421], ["O", "4a", 0, 0.4593, 0.7183], ["O", "8b", 0.1553, 0.2387, 0.7492], ["O", "8b", 0.1599, 0.0138, 0.2733]], "relaxed_in": "r²SCAN+U (U = 2.5 eV on Fe)", "starting_structure": "a calculated one from the Alexandria database"}, "ground_state": {"method": "r²SCAN+U", "program": "our DFT code", "energy_above_hull_meV_per_atom": 9, "magnetic_order_without_4f_moments": "ferromagnetic"}, "notes_on_the_results": {"notes": ["At Fe the calculation gives a contact hyperfine field of −21.3 T.", "By Löwdin's projections, Fe's d orbitals hold 5.97 electrons, and dxy + dx²−y² − (dxz + dyz)/2 − dz² is −0.01, with z along the axis of Vzz. These counts move charge from anions to cations, so they compare only between sites with like neighbours, and to about 0.03 electron. A positive imbalance makes Vzz more positive, but uneven p orbitals, which aren't counted, often outweigh it."]}, "run_times": {"this_property": ["Our DFT code, r²SCAN single point (20 atoms, 36 k-points, spin-polarised): 18 s on 4 vCPUs (AMD EPYC).", "Our DFT code, r²SCAN single point (20 atoms, 128 k-points, spin-polarised): 13 s on 16 vCPUs (AMD EPYC).", "Our DFT code, r²SCAN single point with electric field gradients (20 atoms, 128 k-points, spin-polarised): 49 s on 16 vCPUs (Intel Xeon).", "Our DFT code, r²SCAN single point (20 atoms, 128 k-points, spin-polarised): 52 s on 16 vCPUs (Intel Xeon).", "Together these used 32 vCPU-minutes."]}}